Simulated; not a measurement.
{"step": "CH3CH* → CH2CH* + H*", "face": "Ru(10-11)", "about": "Part of a network of reactions for the thermal atomic layer deposition of Ru on itself. The slab was cut from the crystal at rev-vdW-DF2's lattice (a = 2.711, c = 4.276 Å), and is 6.5 Å thick, with its lowest 50% of atoms held. In rev-vdW-DF2 its surface energy is 10% above that of the lowest face that was tried, (0001). In rev-vdW-DF2's tests of this slab with Cl, CO and an adatom, a finer k-mesh than the energies' moved an energy of adsorption by up to 0.02 eV (1.0%), a wider cell (where the site was the same) by 0.008 eV (0.4%), and more held layers by 0.09 eV (4.8%), where the percentages are of those energies' mean size.", "method": "Plane-wave PAW DFT in our DFT code. rev-vdW-DF2 made the structures and vibrations, from starts that learned potentials proposed, and r²SCAN+rVV10, optB88-vdW and RPBE are single points on those structures. optB88-vdW is close kin to rev-vdW-DF2, so their agreement shows little, and RPBE has no dispersion, so it binds large fragments too weakly. A star marks what is adsorbed. Each fragment is alone in its cell on a clean face, where a film that grows is crowded and rough. Energies are electronic, with no zero-point energy unless they say so. The slab is Ru56, with its lowest 28 atoms held, in a cell of 0.93 nm² by 22.5 Å, with a dipole correction. Its k-mesh is 2×2 shifted for structures and 3×3 for energies, which are extrapolated from a Gaussian smearing of 0.2 eV. Each energy had a search for lower electronic states. rev-vdW-DF2's also tested for a magnet, and the other methods have spin only where it found one. Wavenumbers are with the slab held still, so by the reduced mass the stretch of a bond to one of its atoms is too low, by up to about half where that atom is much the lighter. Reactants and products are each at their lowest found, and apart, from runs that aren't among those timed here. Atoms count as bonded within 1.22 times the sum of their covalent radii plus 0.1 Å, and hollows of different stacking aren't told apart.", "search": "The learned potential PET-MAD began 18 scans and 40 guesses with the bonds half made, and refined the lowest, which it also tried at 24 other places. Another learned potential climbed from 32 copies of the lowest tops. DFT tried 3 of the lowest paths, and a lower one may exist. Moves between sites and conformers are taken to be faster than the step. One calculator jumped between all these structures, which is the likely cause of any warning on its trajectory's energy.", "known_errors": ["Against 15 barriers of small molecules on Ru, Rh, Ir and NiAl, derived from measurements (three are those of functionals that match molecular beams, one of them RPBE), the mean absolute error was 0.41 eV (46% of the mean size) in rev-vdW-DF2, 0.50 (55%) in r²SCAN+rVV10, 0.35 (39%) in optB88-vdW and 0.16 (18%) in RPBE. On average rev-vdW-DF2 put the 7 from the gas 0.56 eV (77%) too low, the 5 splittings on the surface 0.29 eV (31%) too low and the 3 recombinations 0.28 eV (22%) too high. In rev-vdW-DF2, 29 differences between them of over 0.2 eV (0.87 on average) were 58% off, and 86% had the right sign. So rev-vdW-DF2 missed our pass mark (0.2 eV and 25%, with differences under 50% off and 85% right in sign). RPBE met it. Trends between faces are barely tested. No measured case had a halogen, a precursor or a large ligand, or was on Mo or a silicide.", "A random 162 steps were searched again on PET-MAD alone, about three times as hard and from another seed. In rev-vdW-DF2 its top was over 0.1 eV lower (about 14% of a typical barrier) in 24, and that much higher in 11. Only 10 of the lower ones were converged saddles that lead to the products, and those were at most 0.5 eV lower.", "As a test of the program alone, VASP made r²SCAN+rVV10 single points on the same structures for 1099 steps of smaller fragments without spin. Its barriers differed from our DFT code's by a mean 0.004 eV (0.6% of their mean size), and by at most 0.03."], "outcome": "The top is a saddle that was converged on DFT's forces, with a negative curvature along its mode. DFT relaxations from its two sides gave the structures before and after it. Those could stop at 0.05 eV/Å, so either may be a shelf and no true minimum.", "top_above_the_reactants_eV": {"rev-vdW-DF2": 0.36, "r²SCAN+rVV10": 0.32, "optB88-vdW": 0.43, "RPBE": 0.53, "range": "0.21 eV, 51% of their mean size (0.11 eV without RPBE)"}, "reaction_energy_eV": {"rev-vdW-DF2": -0.26, "r²SCAN+rVV10": -0.35, "optB88-vdW": -0.19, "RPBE": -0.05, "range": "0.30 eV, 141% of their mean size (0.16 eV without RPBE)", "signs": "agree"}, "rates": {"about": "By transition-state theory, at kT/h over the highest in free energy of the top and the two sides, with no tunnelling, diffusion or count of equivalent paths. Where two fragments meet, a constant is per site, and is to be multiplied by both coverages. The adsorbate's atoms vibrate harmonically on a rigid slab, with imaginary modes and those under 50 cm⁻¹ raised to that, which understates the entropy of what is loosely bound.", "°C": [200, 300, 400], "forward": {"rev-vdW-DF2_zero_point_change_to_the_top_eV": -0.11, "rev-vdW-DF2_prefactor_over_the_top_at_300_°C_per_s": "2.2e+12", "log10_rate_constant_per_s": {"rev-vdW-DF2": [9.7, 10.2, 10.5], "r²SCAN+rVV10": [10.0, 10.4, 10.8], "optB88-vdW": [8.9, 9.6, 10.0], "RPBE": [7.8, 8.6, 9.2], "range": [2.2, 1.8, 1.6], "range_without_RPBE": [1.1, 0.8, 0.8]}}, "backward": {"rev-vdW-DF2_zero_point_change_to_the_top_eV": 0.0, "rev-vdW-DF2_prefactor_over_the_top_at_300_°C_per_s": "8.5e+12", "log10_rate_constant_per_s": {"rev-vdW-DF2": [6.3, 7.5, 8.3], "r²SCAN+rVV10": [5.7, 7.0, 7.9], "optB88-vdW": [6.2, 7.4, 8.3], "RPBE": [6.6, 7.8, 8.6], "range": [0.9, 0.8, 0.7], "range_without_RPBE": [0.6, 0.5, 0.4]}}}, "in_rev-vdW-DF2": {"apart": {"CH3CH*": "C to 3 Ru; H to 1 Ru", "CH2CH*": "C to 3 Ru; H to 1 Ru; C to 1 Ru", "H*": "H to 3 Ru"}, "along_the_path": {"before": {"eV_against_the_top_on_the_structures_mesh": -0.15, "parting_C3–H5_Å": 1.16, "bonded": "C to 3 Ru; H to 1 Ru; C to 1 Ru"}, "top": {"eV_against_the_top_on_the_structures_mesh": 0.0, "parting_C3–H5_Å": 1.51, "bonded": "C to 3 Ru; H to 1 Ru (×2); C to 1 Ru"}, "after": {"eV_against_the_top_on_the_structures_mesh": -0.56, "parting_C3–H5_Å": 3.01, "bonded": "C to 3 Ru; H to 1 Ru; C to 1 Ru; H to 2 Ru"}}, "at_the_top": {"bonds_to_the_slab_Å": {"C1–Ru(s)": [2.05, 2.12, 2.21], "H2–Ru(s)": [1.93], "C3–Ru(s)": [2.25], "H5–Ru(s)": [1.71]}, "own_bonds_Å": {"C1–H2": 1.17, "C1–C3": 1.46, "C3–H4": 1.09, "C3–H6": 1.1}, "bader_charge_e": -0.42, "bader_charges_e": {"C1": -0.41, "H2": 0.0, "C3": -0.07, "H4": 0.06, "H5": -0.05, "H6": 0.06}, "work_function_eV": {"clean": 5.2, "with_it": 4.62}, "d_band_centre_of_the_bonded_atoms_when_clean_eV": -1.38, "largest_move_of_a_slab_atom_Å": 0.13, "wavenumbers_cm-1": "861i 148 235 308 373 440 514 675 898 1020 1086 1128 1225 1407 1743 2270 2980 3055", "structure_Å": "C1 0.00 0.00 1.40; H2 0.42 -1.00 1.83; C3 0.34 1.13 2.25; H4 -0.49 1.77 2.57; H5 1.04 2.27 1.56; H6 1.08 0.95 3.04; Ru(s) -1.23 -0.01 -0.24; Ru(s) 1.02 1.36 0.12; Ru(s) 1.00 -1.44 0.04"}}, "run_times": ["a search for a fragment's poses with the learned potential PET-MAD (62 atoms): 131 s on 16 vCPUs (AMD EPYC).", "a search for a step's saddles with the learned potential PET-MAD (62 atoms): 842 s on 16 vCPUs (AMD EPYC).", "rev-vdW-DF2 search for a saddle and its ends in our DFT code, with the learned potential PET-MAD choosing the steps (62 atoms): 426 s on 16 vCPUs (AMD EPYC).", "rev-vdW-DF2 relaxation of a slab in our DFT code (56 atoms): 27 s on 16 vCPUs (AMD EPYC).", "rev-vdW-DF2 single point on a slab in our DFT code, with a search for lower electronic states, 3 runs (56 to 62 atoms): 19 to 218 s each on 16 vCPUs (AMD EPYC).", "r²SCAN+rVV10 single point on a slab in our DFT code, with a search for lower electronic states, 2 runs (56 to 62 atoms): 134 to 224 s each on 16 vCPUs (AMD EPYC).", "optB88-vdW single point on a slab in our DFT code, with a search for lower electronic states, 2 runs (56 to 62 atoms): 45 to 126 s each on 16 vCPUs (AMD EPYC, Intel Xeon).", "RPBE single point on a slab in our DFT code, with a search for lower electronic states, 2 runs (56 to 62 atoms): 48 to 65 s each on 16 vCPUs (Intel Xeon).", "searches for saddles and their ends with a learned potential, and not DFT (62 atoms): 18 s on one shared H100.", "rev-vdW-DF2 force constants of an adsorbate by finite differences in our DFT code (62 atoms): 533 s on 16 vCPUs (Intel Xeon)."]}